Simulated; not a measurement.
{"formula": "LiRuF5", "space_group": "C2/c", "property": "band gap", "method": {"name": "HSE06, without phonons or spin–orbit coupling", "program": "dft", "known_error": "In our one test on a magnet of a 4d or 5d metal HSE06's gap was about 2 eV wider than the measured one, and in 44 magnetic insulators of 3d metals it missed by 0.7 eV on average."}, "notes": ["Excitations within a partly filled d shell can absorb light far below this gap.", "Coordinates of k are in the reciprocal axes of the conventional cell.", "The remaining notes are on the crystal's structure and ground state.", "r²SCAN can choose the wrong magnetic order, or give one to a crystal that really has none."], "caution": "The crystal's structure or ground state is in some doubt; see the notes after the results.", "values": {"band_gap_eV": 2.69, "gap_type": "direct", "valence_top_at": "zone-boundary point k = (0.5, 0.5, −0.5)", "conduction_bottom_at": "zone-boundary point k = (0.5, 0.5, −0.5)", "least_direct_gap_eV": 2.69}, "structure": {"cell": {"a": 8.319, "b": 6.483, "c": 7.441, "beta": 116.84}, "sites": [["Li", "4e", 0, 0.4691, 0.25], ["Ru", "4a", 0, 0, 0], ["F", "4e", 0, 0.8958, 0.25], ["F", "8f", 0.0331, 0.288, 0.4593], ["F", "8f", 0.2518, 0.4578, 0.8623]], "relaxed_in": "r²SCAN", "starting_structure": "a calculated one from the Alexandria database"}, "ground_state": {"method": "r²SCAN", "program": "dft", "energy_above_hull_meV_per_atom": 22, "band_gap_eV": 0.84, "magnetic_order": "antiferromagnetic"}, "notes_on_the_results": {"notes": ["The remaining notes are on the crystal's structure and ground state.", "The ground state leaves out spin–orbit coupling, which is strong on Ru, and can change or remove the moments, and with them the order and any gap."]}, "run_times": {"this_property": ["HSE06 single point with band energies (14 atoms, 45 k-points, bands at 6 k-points, spin-polarised): 42 s on 16 vCPUs (Intel Xeon)."]}}